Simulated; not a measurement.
{"title": "XeF₂ breaking its Xe–F bond, on bare W(110)", "sort": "an etchant's dissociation", "process": "chemical etching, by neutral molecules or atoms in a vacuum, with no ions, light or solvent", "equation": "the surface + XeF₂(g) → F (on 1 W) + XeF (on 3 W)", "notation": "A star marks an atom that is bound to the rest of the solid, a dot a dangling bond, and (g) one molecule or atom in the gas.", "surface": "bare W(110).", "molecules": ["XeF₂, xenon difluoride"], "series": [{"series": "A molecule breaks one of its bonds on a bare surface (the surface: bare W(110))", "what_changes": "the etchant", "here": "XeF₂"}, {"series": "A molecule breaks one of its bonds on a bare surface (the etchant: XeF₂)", "what_changes": "the surface and its site", "here": "bare W(110)"}], "method": {"slab": "The slab was cut from the bulk crystal, with 4 atomic layers. The lowest 2 are held at the bulk's places. For this record DFT relaxed all but the 32 held atoms of the slab's 64 (W₆₄), in a periodic cell of 10.95 by 10.95 Å at 109° (1.13 nm²) that is 25 Å high.", "dft": "Plane-wave PAW DFT, with a cutoff of 570 eV (around which the plane waves fade out), a 3×3 mesh of k-points centred on Γ, Gaussian smearing of 0.2 eV and a dipole correction. Each gas is one molecule in a box, at the same cutoff. Structures were converged on r²SCAN+rVV10's own forces, to 0.03 eV/Å unless a doubt says otherwise, by our optimiser, in which a learned potential only chooses the next point. Each energy is then a single point with a search for lower electronic states, magnetic ones included. The values in rev-vdW-DF2 and RPBE are such single points on r²SCAN+rVV10's structures, and not those methods' own minima or saddles. RPBE has no dispersion term, so can put a state that dispersion binds, as it does a large adsorbed molecule, far too high.", "search": "Paths were searched with the potential PET-MAD (PET-MAD-S 1.6, learned from r²SCAN without spin), with D3(BJ) added. From 1 choice of reacting atoms it relaxed 80 poses with the bonds half made, tried to climb from 16 of them to saddles, and drove the bonds from 10 other starts, and found 10 paths, repeats included. One of the lowest paths was then tried in DFT. A lower path, or another reaction altogether, may exist. Any barrier between the gas and the path's start wasn't searched for in DFT. Beside those counts, a second search from 40 new starts, with another learned potential, offered DFT no further path. The lowest product was sought from poses of the whole gas, and then by 416 relaxations in another learned potential, with the fragments set down at random sites or as in like cases' products. DFT relaxed 4 of the forms that those searches gave. The times that are listed leave out those searches' runs on the potentials.", "zero_point_terms": "They are harmonic, from the vibrations of 4 atoms at and around the reacting bonds, with all the others held.", "warnings": "The optimiser's points go through the program's interface for dynamics, which can warn of a trajectory's energy whenever the search jumps to an unrelated structure. A real change of electronic state at a given structure shows against its single point, and is then listed as a doubt."}, "known_errors": ["This sort of step hasn't been checked against measurements. Where 17 saddles from the same search were set against experiments, mostly for small molecules on silicon and metals, r²SCAN+rVV10's energy from the gas was off by 0.38 eV on average (70% of their mean size), and too low in 16. In a related check of 14 measured bonds of H, O, Cl and I atoms to metals, r²SCAN+rVV10 overbound by a mean 12% (28% in the four with a halogen), where RPBE erred by 5%.", "In a random 44 steps with a whole barrier, a harder search from another seed moved that by a mean 0.04 eV (3%), and lowered no highest saddle by over 0.05 eV, but in two it found only a barrier 0.3 or 0.5 eV (5 or 48%) higher. Of eight with a partial or stray path, it lowered one by 1.05 eV (75% of those barriers' mean). Of 11 with no barrier, it gave a saddle in one. ", "Energies are electronic ones, extrapolated to no smearing, with no zero-point, thermal or entropy terms and no spin–orbit coupling. They hold for this slab and coverage, and the slab's size wasn't varied for this case."], "reacting_bonds": {"mechanism_searched": "One Xe–F bond parts. The halves were drawn towards open atoms of the surface, but are free to end anywhere, or to part further.", "site_and_mechanism": "with only F drawn to W", "bonds_to_break": ["F66–Xe65"], "pairs_that_the_search_drew_together": ["W49–F66"]}, "outcome": "No barrier was found along this path. DFT followed it downhill to the reacted state. It starts 0.28 eV below the reactants apart, with the gas's nearest atom 3.4 Å from one of the surface's. The lowest product found with no other bond of the gas parted is F (on 2 W) + XeF (on 2 W).", "values": [{"quantity": "barrier from the path's start to its end", "definition": "No saddle was found, in r²SCAN+rVV10. The other methods didn't test that.", "eV": {"r²SCAN+rVV10": 0.0}}, {"quantity": "reaction energy", "definition": "The energy of the path's end less that of the reactants apart. It's negative where the step releases energy. The product is the minimum in which this path ends, and may not be the lowest.", "eV": {"r²SCAN+rVV10": -3.53, "rev-vdW-DF2": -3.22, "RPBE": -2.58}, "agreement": "The slab's 2 methods with dispersion agree on the sign, and span 0.31 eV, or 9% of r²SCAN+rVV10's value. RPBE, without dispersion, has the same sign as r²SCAN+rVV10.", "zero_point_term_to_add_eV": {"r²SCAN+rVV10": 0.0}}, {"quantity": "reaction energy to the lowest product found", "definition": "The energy of the same bond's splitting, to the lowest product of a separate search over sites and conformers, which a learned potential proposed and DFT relaxed. No path to that product was calculated. This case's series take this value. In it Xe65 is bonded to F67, W52 and W56; F66 is bonded to W53 and W49. r²SCAN+rVV10 chose that product, and in RPBE the record's other one is lower.", "eV": {"r²SCAN+rVV10": -3.62, "rev-vdW-DF2": -3.26, "RPBE": -2.52}, "agreement": "The slab's 2 methods with dispersion agree on the sign, and span 0.36 eV, or 10% of r²SCAN+rVV10's value. RPBE, without dispersion, has the same sign as r²SCAN+rVV10."}], "states": {"about": "All of these are r²SCAN+rVV10's, unless a key names another method. An atom's number is its place in the cell, and a bonded neighbour is any atom within about 1.3 times the sum of the covalent radii, which at a saddle can be a mere contact. Energies count from the surface before the step, with any arriving gas far away. Where a molecule has no bound empty level, its LUMO is a state of its box. A d band's centre is taken from 10 eV below the Fermi level to 5 eV above. The dipole is the whole cell's, and is positive where its positive end is on top.", "in_order": [{"state": "the surface before the step", "is": "a minimum", "bonded_neighbours_Å": {"W49": "10 W at 2.68 to 3.16"}, "bader_charges_e": {"W49": -0.06}, "work_function_eV": 4.99, "d_band_centres_from_the_fermi_level_eV": {"W49": -0.2}, "dipole_e_Å": 0.06}, {"state": "the arriving gas", "is": "a molecule of XeF₂", "lengths_Å": {"F66–Xe65": 1.99}, "bonded_neighbours_Å": {"Xe65": "F66 1.99, F67 1.99", "F66": "Xe65 1.99"}, "bader_charges_e": {"Xe65": 1.21, "F66": -0.6}, "homo_lumo_gap_eV": {"r²SCAN+rVV10": 4.71}}, {"state": "the path's start", "is": "no minimum, but the point from which DFT's free relaxation began, as the potential's search placed it", "energy_eV": -0.28, "lengths_Å": {"F66–Xe65": 2.01, "W49–F66": 3.45}}, {"state": "the path's end", "is": "a minimum", "energy_eV": -3.53, "lengths_Å": {"F66–Xe65": 3.32, "W49–F66": 1.88}, "bonded_neighbours_Å": {"W49": "F66 1.88, 10 W at 2.74 to 3.25", "Xe65": "F67 2.20, W54 3.00, W50 3.11, W55 3.25", "F66": "W49 1.88"}, "bader_charges_e": {"W49": 0.52, "Xe65": 0.31, "F66": -0.66, "sum over the atoms from the gas": -1.01}, "work_function_eV": 6.35, "dipole_e_Å": -0.8, "other_bonds_since_the_reactants": "W50–Xe65, W54–Xe65 and W55–Xe65 formed"}]}, "structures": {"about": "Positions in Å of the reacting groups and the atoms that hold them, with the vacuum along +z. The minima and saddles are r²SCAN+rVV10's. The slab is periodic in its plane, so two bonded atoms may be printed a cell apart.", "the path's start": "W49 3.65 5.17 12.67; W50 2.74 7.75 12.64; W54 5.48 7.75 12.64; W55 4.56 10.32 12.64; Xe65 3.62 6.81 17.40; F66 3.67 5.27 16.11; F67 3.57 8.32 18.71", "the path's end": "W49 3.64 5.14 12.87; W50 2.73 7.78 12.64; W54 5.51 7.74 12.64; W55 4.55 10.34 12.65; Xe65 4.24 8.45 15.26; F66 3.68 5.22 14.75; F67 4.06 8.60 17.45"}, "run_times": ["search for the step's paths with the learned potential PET-MAD and D3(BJ) (67 atoms): 656 s on 16 vCPUs (Intel Xeon).", "starts for a second search with the learned potential PET-MAD and D3(BJ) (67 atoms): 197 s on 8 vCPUs (AMD EPYC).", "searches for saddles and their ends with a learned potential, and not DFT (67 atoms): 15 s on one shared H100.", "r²SCAN+rVV10 relaxation, with the learned potential PET-MAD choosing the steps, 5 runs (64 to 67 atoms): 167 to 770 s each on 16 vCPUs (AMD EPYC, AMD EPYC 9755, Intel Xeon 6975P-C).", "r²SCAN+rVV10 single point, with a search for lower electronic states, 7 runs (64 to 67 atoms): 691 to 1,601 s each on 16 vCPUs (AMD EPYC, AMD EPYC 9755).", "r²SCAN+rVV10 relaxation of a molecule in the DFT code, with the learned potential PET-MAD choosing the steps (3 atoms): 23 s on 8 vCPUs (AMD EPYC).", "r²SCAN+rVV10 single point of a molecule in the DFT code, with a search for lower electronic states (3 atoms): 21 s on 8 vCPUs (AMD EPYC).", "r²SCAN+rVV10 search for saddles and their ends in the DFT code, with the learned potential PET-MAD choosing the steps (67 atoms): 996 s on 16 vCPUs (Intel Xeon).", "rev-vdW-DF2 single point, with a search for lower electronic states, 3 runs (64 to 67 atoms): 389 to 605 s each on 16 vCPUs (AMD EPYC 9755, Intel Xeon).", "RPBE single point, with a search for lower electronic states, 3 runs (64 to 67 atoms): 289 to 779 s each on 16 vCPUs (AMD EPYC, AMD EPYC 9755, Intel Xeon).", "rev-vdW-DF2 single point of a molecule in the DFT code, with a search for lower electronic states (3 atoms): 26 s on 8 vCPUs (Intel Xeon).", "RPBE single point of a molecule in the DFT code, with a search for lower electronic states (3 atoms): 15 s on 8 vCPUs (Intel Xeon).", "r²SCAN+rVV10 force constants by finite differences in the DFT code, 2 runs (64 to 67 atoms): 228 to 4,970 s each on 16 vCPUs (AMD EPYC, Intel Xeon).", "r²SCAN+rVV10 force constants by finite differences in the DFT code (3 atoms): 111 s on 8 vCPUs (Intel Xeon)."]}